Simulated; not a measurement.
{"film": "amorphous Ga₂O₃", "defect": "an oxygen vacancy", "method": "Plane-wave PAW DFT in VASP 6.6.1, with the potentials In_d, Ga_d_GW, Zn, O and H, at 450 eV, in a periodic amorphous cell of about 72 metal atoms, made self-consistent at the one k-point (¼, ¼, ¼). Each run begins with a rough one in PBEsol, which in a charged cell gives a BRMIX warning, as it starts from neutral atoms. Every run is a single point at a structure that r²SCAN relaxed in our DFT code, in a cell that a learned potential had quenched. A defect's structure is a minimum from a search about one site. It needn't be the lowest there, nor its charge the stable one. The cell has one defect for about 100 O, and a uniform background cancels any charge. Its O are matched to the perfect film's by the least movement, which also names any vacant site, and a distance from the defect is from the nearest of that site and its H. The O K edge is the absorption of X-rays by one O's 1s electron, in the dipole approximation, as the mean of three polarisations. The cell is made self-consistent, without spin, with a whole 1s electron or half of one taken from that O and from the cell, in the meta-GGA r²SCAN or LAK. With that density held, the empty levels are found at four special k-points. A line's energy is its level, plus the cost in total energy of the whole hole in the same functional, plus one constant for each method, which puts crystalline ZnO's highest peak at 537.6 eV, the median of seven published spectra, which span 1.1 eV. Lines are Gaussians, 1 eV wide at half height, and there are no vibrations or excitations of a second electron. Everything is for 528 to 548 eV. The edge is where the cross-section first reaches 0.25 Mb, the mean energy is weighted by it, and a peak is a maximum that stands out by 3% of the highest. An initial-state shift is the depth of r²SCAN's 1s level with no hole, less the mean in the perfect cell. For that, the levels of the half of the atoms that lie furthest from the defect are aligned with the perfect cell's. The O is the hydroxyl's, or at a vacancy the one within 4 Å whose level the vacancy changes most, up or down. It's compared with the O at the same site of the perfect film. A film's spectrum would be the mean over all its O. In, Ga and Zn count as bonded to O within 2.65, 2.35 and 2.5 Å, and to H within 2.45, 2.2 and 2.25, and H to O within 1.3.", "film's_making": "The film is modelled by 8 cubic, periodic and stoichiometric cells of 180 atoms, with no surface and no hydrogen of their own. A learned potential cooled each from a melt, at 10 K/ps from 1,900 to 700 K, at no pressure. r²SCAN relaxed the cells to zero pressure, though a cube keeps a shear stress of about 1 GPa, and aged them: it put a vacancy (neutral, and +2) or a proton at each O, or a hydride beside each metal atom, relaxed, undid that and relaxed again, and kept any form that was over 0.04 eV lower with no O–O or metal–metal bond. A wider search can still find lower ones. A sputtered or ALD film isn't made so, and its structure may differ.", "known_errors": "At three sites in r²SCAN with a whole hole, a 3×3×3 mesh in place of the four k-points changed the cross-section by 1% on average, and moved the edge and peaks by at most 0.1 eV, though a faint peak can come or go. No larger cell was tried, and no second code has repeated a spectrum.", "lab_check": "Six measured peaks of crystalline β-Ga₂O₃, In₂O₃ and Mg(OH)₂ were compared with our nearest ones. On the scale that we had fixed beforehand, from the highest peaks of ZnO and MgO, r²SCAN's with a whole hole were 1.0 eV off on average, or 30% of the peaks' spacing, which misses our bar of 15%. That matched different peaks of MgO, so after seeing the spectra we set the scale here on ZnO alone. On it the miss is 0.5 eV (15%) with a whole hole in either functional, which is no fresh test. Half a hole does as well on the oxides, but gives no separate first peak in the hydroxide. The heights weren't checked, and we found no measured spectrum of a film like these or of a defect.", "series": "O K edges: oxygen vacancies in amorphous Ga₂O₃", "cell": {"name": "cell 8, site 121", "atoms_with_no_defect": "Ga72 O108", "side_Å": 12.96, "film's_density_g/cm³": 5.26}, "charge": "0", "metals_about_the_vacant_site_in_the_perfect_film": "Ga4", "atoms_within_4_Å_of_the_defect_or_described_below,_by_their_numbers_in_this_cell,_xyz_in_Å": "the vacant site: 0.00 0.00 0.00; Ga 34: 0.68 -1.04 0.13; Ga 30: -0.99 0.61 -1.27; Ga 47: 1.50 1.57 0.15; O 78: -0.04 2.28 -0.70; O 97: -2.18 0.98 0.18; O 89: 2.28 -0.06 0.74; Ga 45: -1.24 1.22 1.75; O 153: 0.54 1.38 2.01; O 80: -0.23 -2.44 1.04; O 176: 1.12 -2.09 -1.47; O 154: -1.62 -1.03 -2.25; O 107: 0.03 1.05 -3.04; O 133: 2.56 1.43 -1.52; O 86: -2.34 -0.03 2.49; Ga 33: -0.48 -2.50 -2.35; O 123: -2.51 1.51 -2.45; Ga 8: -3.78 0.14 0.64; O 87: 0.89 -1.72 3.36; O 117: 2.20 3.10 1.06; Ga 40: 1.79 1.54 -3.18", "O": "atom 153", "is": "the most changed O within 4 Å", "neighbours_(and_how_many_O_each_metal_has)": "Ga at 1.80 Å (4 O), Ga at 1.84 Å (4 O), Ga at 2.10 Å (5 O)", "from_the_defect_Å": 2.5, "in_the_perfect_film": "Ga at 1.81 Å (4 O), Ga at 1.82 Å (5 O), Ga at 2.09 Å (6 O)", "moved_from_there_Å": 0.13, "initial-state_shift_in_r²SCAN_eV": -0.05, "of_which_the_change_from_the_perfect_film_eV": 0.48, "absorption_in_the_perfect_film": {"cross-section_in_Mb_at_every_0.5_eV_from_528_eV": {"r²SCAN, whole hole": "0.00 0.00 0.00 0.00 0.00 0.00 0.01 0.04 0.12 0.25 0.49 0.84 1.08 1.11 1.10 0.87 0.64 0.58 0.61 0.63 0.65 0.66 0.67 0.68 0.69 0.62 0.50 0.44 0.45 0.52 0.62 0.66 0.61 0.52 0.44 0.40 0.40 0.39 0.35 0.32 0.31", "r²SCAN, half a hole": "0.00 0.00 0.00 0.00 0.00 0.00 0.02 0.06 0.12 0.23 0.38 0.55 0.70 0.98 1.24 1.09 0.87 0.75 0.71 0.72 0.74 0.80 0.83 0.79 0.76 0.73 0.66 0.58 0.58 0.65 0.74 0.77 0.72 0.63 0.55 0.54 0.53 0.47 0.43 0.40 0.38", "LAK, whole hole": "0.00 0.00 0.00 0.00 0.00 0.00 0.01 0.06 0.14 0.28 0.53 0.85 1.04 1.05 1.05 0.83 0.61 0.55 0.59 0.62 0.64 0.66 0.65 0.62 0.64 0.59 0.50 0.45 0.45 0.52 0.59 0.61 0.58 0.51 0.43 0.40 0.39 0.38 0.34 0.32 0.31"}, "peaks_in_eV_(and_Mb)": {"r²SCAN, whole hole": "534.7 (1.12), 539.9 (0.69), 543.4 (0.66)", "r²SCAN, half a hole": "535.0 (1.24), 538.9 (0.83), 543.4 (0.77)", "LAK, whole hole": "534.8 (1.07), 538.5 (0.66), 543.5 (0.61)"}, "edge_eV": {"r²SCAN, whole hole": 532.51, "r²SCAN, half a hole": 532.56, "LAK, whole hole": 532.43}, "mean_energy_eV": {"r²SCAN, whole hole": 539.1, "r²SCAN, half a hole": 539.56, "LAK, whole hole": 539.06}}, "absorption_with_the_defect": {"cross-section_in_Mb_at_every_0.5_eV_from_528_eV": {"r²SCAN, whole hole": "0.00 0.00 0.00 0.00 0.00 0.00 0.00 0.04 0.14 0.25 0.56 1.18 1.31 0.90 0.71 0.72 0.73 0.75 0.74 0.68 0.67 0.70 0.69 0.68 0.68 0.62 0.51 0.42 0.40 0.43 0.49 0.51 0.46 0.40 0.36 0.35 0.37 0.42 0.42 0.37 0.33", "r²SCAN, half a hole": "0.00 0.00 0.00 0.00 0.00 0.00 0.01 0.06 0.13 0.23 0.45 0.83 1.04 0.97 0.91 0.87 0.86 0.88 0.82 0.76 0.79 0.86 0.88 0.88 0.83 0.75 0.67 0.59 0.55 0.59 0.63 0.61 0.54 0.46 0.41 0.41 0.47 0.50 0.47 0.43 0.39", "LAK, whole hole": "0.00 0.00 0.00 0.00 0.00 0.00 0.01 0.07 0.17 0.28 0.64 1.21 1.21 0.81 0.66 0.68 0.68 0.70 0.71 0.67 0.66 0.69 0.68 0.64 0.63 0.59 0.51 0.42 0.40 0.43 0.48 0.48 0.43 0.38 0.35 0.34 0.37 0.41 0.41 0.36 0.33"}, "peaks_in_eV_(and_Mb)": {"r²SCAN, whole hole": "533.8 (1.36), 536.7 (0.75), 543.3 (0.51), 546.7 (0.43)", "r²SCAN, half a hole": "534.0 (1.04), 539.3 (0.89), 543.0 (0.63), 546.4 (0.50)", "LAK, whole hole": "533.7 (1.31), 536.8 (0.72), 538.6 (0.70), 543.2 (0.49), 546.7 (0.42)"}, "edge_eV": {"r²SCAN, whole hole": 532.49, "r²SCAN, half a hole": 532.59, "LAK, whole hole": 532.4}, "mean_energy_eV": {"r²SCAN, whole hole": 538.87, "r²SCAN, half a hole": 539.27, "LAK, whole hole": 538.83}}, "change_from_the_perfect_film_eV": {"edge": {"r²SCAN, whole hole": -0.02, "r²SCAN, half a hole": 0.03, "LAK, whole hole": -0.02}, "mean energy": {"r²SCAN, whole hole": -0.23, "r²SCAN, half a hole": -0.3, "LAK, whole hole": -0.24}}, "run_times": ["r²SCAN ground state, with core levels and field gradients, in VASP, 2 runs (179 to 180 atoms): 555 to 736 s each on 16 vCPUs (AMD EPYC, Intel Xeon).", "r²SCAN single point with a core hole, and its absorption at that density, in VASP, 2 runs (179 to 180 atoms): 919 to 1,773 s each on 16 vCPUs (AMD EPYC, Intel Xeon).", "r²SCAN single point with half a core hole, and its absorption at that density, in VASP, 2 runs (179 to 180 atoms): 1,927 to 2,143 s each on 16 vCPUs (AMD EPYC).", "LAK single point with a core hole, and its absorption at that density, in VASP, 2 runs (179 to 180 atoms): 2,042 to 4,369 s each on 16 vCPUs (AMD EPYC, Intel Xeon).", "LAK ground state, with core levels and field gradients, in VASP, 2 runs (179 to 180 atoms): 563 to 647 s each on 16 vCPUs (Intel Xeon)."]}